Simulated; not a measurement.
{"formula": "YHSe", "space_group": "P-6m2", "property": "electric field gradients and quadrupole couplings", "method": {"name": "r²SCAN", "program": "dft", "known_error": "In our tests on 74 crystals, 83 quadrupole couplings of various elements lay typically 10% from the measured ones, and within 25% four times in five, though small ones can be far off."}, "notes": ["The gradients are for atoms at rest. Vzz is the tensor's principal value of largest size. A coupling is the size of eQVzz/h, for the isotope's tabulated quadrupole moment Q (Stone, IAEA, INDC(NDS)-0833, 2021).", "Our tests had no ²H.", "The remaining notes are on the crystal's structure and ground state.", "The gap in r²SCAN is typically 20 to 30% too narrow, by our tests."], "values": {"sites": {"Y": {"Vzz_1e21_V_per_m2": 3.16, "asymmetry": 0.0}, "H": {"Vzz_1e21_V_per_m2": -0.48, "asymmetry": 0.0, "Vzz_axis": "along c", "isotope": "2H", "quadrupole_coupling_size_MHz": 0.033, "highest_NQR_line_MHz": 0.025}, "Se": {"Vzz_1e21_V_per_m2": 4.75, "asymmetry": 0.0}}}, "structure": {"cell": {"a": 3.839, "c": 3.919}, "sites": [["Y", "1a", 0, 0, 0], ["H", "1c", "1/3", "2/3", 0], ["Se", "1f", "2/3", "1/3", 0.5]], "relaxed_in": "r²SCAN", "starting_structure": "a calculated one from the Materials Project"}, "ground_state": {"method": "r²SCAN", "program": "dft", "energy_above_hull_meV_per_atom": 0, "magnetic_order": "none"}, "notes_on_the_results": {"notes": ["The remaining notes are on the crystal's structure and ground state.", "An estimate puts this formula's other structure higher. It rests on a stored DFT result in the DFT code's r²SCAN+rVV10, shifted by a fit to the scale of the DFT code's r²SCAN. Only the shift depends on a structure that a learned potential relaxed."]}, "run_times": {"this_property": ["r²SCAN single point with electric field gradients (3 atoms, 10×10×10 k-mesh): 4 s on 4 vCPUs (AMD EPYC)."]}}